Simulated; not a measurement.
{"formula": "CeScO3Cl", "space_group": "C2/m", "property": "spin–orbit splittings at the band edges", "method": {"name": "r²SCAN with spin–orbit coupling", "program": "dft", "known_error": "In our tests on 11 semiconductors with no atom heavier than tellurium, r²SCAN's split-off energies were typically 5% under the measured ones (in Carrier and Wei, arXiv:cond-mat/0403409), while its gaps are usually too narrow, and its spin splittings have had only one test against measurement (Sakano et al., arXiv:1205.3005)."}, "notes": ["The bands, and so the gap, were made self-consistent with spin–orbit coupling, with no atom moved.", "The crystal has an inversion, which with time reversal keeps every level twofold, so no band's spins are split.", "The remaining notes are on the crystal's structure and ground state.", "The gap in r²SCAN is typically 20 to 30% too narrow, by our tests."], "structure": {"cell": {"a": 10.366, "b": 4.023, "c": 10.066, "beta": 109.29}, "sites": [["Ce", "4i", 0.223, 0, 0.2097], ["Sc", "4i", 0.3789, 0, 0.5665], ["O", "4i", 0.1718, 0, 0.4182], ["O", "4i", 0.3411, 0, 0.7633], ["O", "4i", 0.4126, 0, 0.3697], ["Cl", "4i", 0.1096, 0, 0.9005]], "relaxed_in": "r²SCAN", "starting_structure": "a calculated one, made by putting other elements into a structure from the Materials Project or the Crystallography Open Database and relaxing it with the learned potential PET-OMat"}, "values": {"r²SCAN_gap_without_the_coupling_eV": 2.18, "r²SCAN_gap_with_the_coupling_eV": 2.03, "valence_top_at": "Γ", "conduction_bottom_at": "Γ", "valence_spin_splitting_meV": 0, "valence_spin_splitting_coefficient_α_eV_Å": 0, "conduction_spin_splitting_meV": 0, "conduction_spin_splitting_coefficient_α_eV_Å": 0}, "ground_state": {"method": "r²SCAN", "program": "dft", "energy_above_hull_meV_per_atom": 31, "magnetic_order": "none"}, "notes_on_the_results": {"notes": ["Without the coupling, neither edge is a threefold level that lies clear of the other bands, so no split-off energy is given."]}, "run_times": {"this_property": ["r²SCAN+SOC single point with band energies (12 atoms, 48 k-points, with a search for the band edges over many further k-points): 14 s on 16 vCPUs (Intel Xeon)."]}}